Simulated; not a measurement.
{"material": "amorphous Si₈₀Al₁₂Ca₈ oxide", "nominal_atomic_percent": {"Al": 4.2, "Ca": 2.8, "O": 65.03, "Si": 27.97}, "how_its_cells_were_made": "The learned potential PET-MAD-S 1.6 cooled 6 melts of about 99 atoms (starting temperature 4100 to 4500 K) at 90 to 98 K/ps, with its pressure corrected to DFT's, to 45% of their starting temperature, and then to 300 K in a few ps. VASP, in r²SCAN+rVV10 without spin, then relaxed each glass's atoms and volume at 0 K. Springs kept the hot anions from pairing. So fast a quench leaves more disorder than a real glass has, and the composition may really crystallise or unmix.", "cell": "Number 5 of 6. One cell's values scatter about the glass's.", "atoms_in_the_cell": {"Al": 4, "Ca": 2, "O": 64, "Si": 28}, "structure": {"method": "A learned potential's quench, last relaxed in r²SCAN+rVV10 by our DFT code.", "cubic_cell_side_angstrom": 11.12, "positions_angstrom": {"Al": [[0.9, 2.67, 7.12], [7.81, 4.7, 8.89], [8.76, 8.02, 1.59], [8.71, 10.01, 9.46]], "Ca": [[9.42, 5.49, 0.26], [3.9, 5.04, 8.19]], "O": [[2.88, 4.49, 4.27], [10.66, 3.73, 6.88], [0.78, 3.22, 3.32], [3.31, 0.58, 7.79], [1.59, 10.61, 9.45], [10.12, 6.93, 2.02], [1.94, 8.25, 0.43], [7.26, 4.61, 10.6], [2.93, 3.2, 10.42], [4.56, 2.03, 6.0], [9.69, 1.02, 1.38], [6.44, 5.34, 8.04], [6.72, 9.2, 4.36], [3.94, 9.56, 9.19], [2.6, 3.18, 7.44], [8.17, 0.06, 3.34], [8.83, 10.17, 5.69], [0.74, 10.54, 1.08], [9.59, 8.57, 9.13], [5.37, 7.85, 10.59], [0.18, 6.91, 9.96], [4.58, 0.6, 3.72], [0.97, 8.48, 2.79], [3.07, 10.03, 2.09], [8.43, 3.25, 8.26], [0.5, 1.74, 8.6], [9.2, 5.83, 9.12], [2.05, 1.01, 3.26], [3.86, 0.76, 10.35], [6.2, 2.72, 4.1], [7.35, 9.69, 10.48], [1.74, 8.35, 6.34], [2.88, 7.14, 9.48], [6.77, 7.35, 6.21], [9.41, 1.48, 6.47], [5.54, 6.81, 3.92], [10.71, 10.61, 7.61], [4.79, 7.32, 8.06], [4.45, 5.16, 10.88], [7.56, 5.01, 3.71], [7.56, 7.37, 2.6], [5.42, 2.87, 0.16], [4.54, 8.62, 5.68], [2.88, 4.0, 1.79], [10.59, 1.01, 3.82], [8.25, 3.58, 5.67], [8.04, 7.29, 0.12], [11.06, 7.07, 4.69], [1.7, 5.76, 6.26], [2.89, 7.14, 4.43], [6.05, 5.2, 1.73], [6.6, 0.47, 5.4], [4.75, 2.62, 8.65], [1.2, 1.81, 5.64], [8.63, 2.69, 3.14], [10.75, 7.04, 7.31], [1.83, 5.52, 0.02], [9.45, 9.53, 1.18], [7.19, 7.73, 8.76], [2.7, 9.99, 4.61], [1.12, 5.74, 2.7], [10.2, 11.0, 10.17], [4.34, 5.53, 6.18], [8.2, 10.95, 8.13]], "Si": [[6.98, 8.14, 10.33], [7.58, 10.51, 4.7], [5.87, 7.98, 5.01], [1.67, 7.03, 10.55], [0.72, 7.06, 6.13], [3.06, 5.72, 5.29], [3.78, 2.08, 7.39], [4.3, 2.31, 10.21], [9.21, 3.04, 6.87], [3.02, 4.48, 0.28], [6.33, 6.9, 7.68], [9.26, 11.08, 6.96], [3.16, 10.95, 9.21], [1.88, 4.36, 3.03], [0.87, 1.77, 4.09], [9.25, 1.2, 2.95], [10.31, 10.78, 0.73], [0.24, 0.22, 8.91], [3.15, 10.99, 3.43], [0.24, 7.05, 3.09], [5.46, 1.46, 4.79], [1.68, 9.33, 1.61], [2.96, 8.55, 5.27], [7.65, 3.48, 4.19], [4.26, 8.02, 9.4], [6.66, 6.12, 2.97], [10.13, 7.13, 8.79], [5.88, 4.47, 0.31]]}}, "density": {"method": "The volume that VASP's r²SCAN+rVV10 gave after the learned potential's quench.", "known_error": "It was 4% from the measured density (root mean square) in 45 oxide glasses and dense films.", "g_per_cm3": 2.41}, "thermal_conductivity": {"method": "Calculated by the harmonic theory of Allen and Feldman, in r²SCAN+rVV10 without spin, by our plane-wave PAW DFT code. That relaxed the cell's atoms again at its volume, to 0.003 eV/Å, and found its force constants by perturbation theory, at 500 eV and Γ. They were interpolated to 4×4×4 wavevectors, with the long-ranged forces of the Born charges. A mode's diffusivity sums its couplings to the others by the heat flux, and we gave that sum's delta function a Gaussian's standard deviation of 1.5 meV, which is four spacings of the lower half of the modes. The modes have Bose–Einstein statistics, and the structure is frozen at every temperature. Anharmonicity, the long free paths of sound waves, any electrons' heat and a film's interfaces are left out.", "known_error": "It usually reads low, and it failed its check on films. For about 55 bulk oxide glasses at room temperature, it gave a median 0.8 of the measured value, and 0.65 to 1.1 for eight in ten. About a quarter of those were measured as diffusivities, which we multiplied by our own heat capacities. For 19 oxide and nitride films the median was 0.8 too, but that range was 0.5 to 1.6, and it predicted the changes between one laboratory's films no better than assuming none. In–Zn and In–Ga–Zn oxides read 0.45 to 0.75, and no oxide of Hf or Zr could be checked. Other temperatures are nearly unchecked, and the cold values can be much lower still, as Si₃N₄'s was at 100 K.", "at_300_k_w_per_m_k": 0.944, "along_x_y_and_z_at_300_k_w_per_m_k": [1.02, 0.921, 0.89], "by_temperature_w_per_m_k": {"100 K": 0.46, "150 K": 0.646, "200 K": 0.777, "250 K": 0.872, "300 K": 0.944, "400 K": 1.04, "500 K": 1.11, "600 K": 1.15}}, "dielectric_response": {"method": "Perturbation theory in r²SCAN+rVV10 by our DFT code, on a shifted 2×2×2 mesh, with the ions' part from the harmonic modes at Γ. One soft mode can dominate that part in a cell.", "known_error": "These weren't themselves checked against measurements. In 356 oxide cells both constants were a median 2% above those of a method in VASP, whose static constant erred by about 25% against measured oxides. That one was 1.6 to 1.8 times too high for five of nine films with much La or Zr, and only 0.4 to 0.6 of the four highest measured constants, those of Nb₂O₅, SrTa₂O₆, LaLuO₃ and a bismuth borate.", "electronic_dielectric_constant": 2.28, "static_dielectric_constant": 4.73, "mean_born_charges_e": {"Al": 2.64, "Ca": 2.32, "O": -1.63, "Si": 3.19}}, "run_times": ["r²SCAN+rVV10 relaxation, perturbation theory with a field and Allen–Feldman sums in our DFT code (98 atoms): 404 s on 16 vCPUs (AMD EPYC)."]}